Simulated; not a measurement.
{"title": "Pb in place of Si, by its depth in Si(001)-2×1, with its top layer of Sb", "sort": "surface segregation", "process": "epitaxy on Si from the vapour, or its doping, pretreatment or contamination", "equation": "Pb (deep) + Si (shallow) → Pb (shallow) + Si (deep)", "surface": "Si(001)-2×1, with its top layer of Sb: rows of dimers, eight to a cell. It is clean.", "series": [{"series": "surface segregation, as the dopant changes (crystal: Si; face: (001)-2×1; cover: none; top layers: with its top layer of Sb; where the dopant replaces only Si, whose outermost layer is the buried second one)", "what_changes": "the dopant", "here": "Pb"}, {"series": "surface segregation, as the top layers change (dopant: Pb; crystal: Si; face: (001)-2×1; cover: none)", "what_changes": "the top layers", "here": "with its top layer of Sb, where the dopant replaces only Si, whose outermost layer is the buried second one"}], "method": {"slab": "The slab has 14 atomic layers, and was built at the bulk's r²SCAN+rVV10 lattice constants. Its lowest two layers are held, as is the underside's ending of H. The top's reconstruction and cover were chosen, and weren't tested against others. The dopant was relaxed from the lattice's sites. No other form, such as an interstitial, was searched for. For this record DFT relaxed all but the 64 held atoms of the slab's 256 (PbSi₂₀₇Sb₁₆H₃₂), in a periodic cell of 15.37 by 15.37 Å at 90° (2.36 nm²) that is 32.5 Å high.", "dft": "Plane-wave PAW DFT in our DFT code, with a cutoff of 510 eV (around which the plane waves fade out), the single k-point (0.25, 0.25), Gaussian smearing of 0.02 eV and a dipole correction. Structures were converged on r²SCAN+rVV10's own forces, to 0.03 eV/Å unless a doubt says otherwise, by our optimiser, in which a learned potential only chooses the next point. Each energy is then a single point with a search for lower electronic states, magnetic ones included. The values in HSE06-D3(BJ), rev-vdW-DF2, RPBE and ωB97M-V are such single points on r²SCAN+rVV10's structures, and not those methods' own minima or saddles. RPBE has no dispersion term, so can put a state that dispersion binds, as it does a large adsorbed molecule, far too high.", "search": "Each slab was relaxed by DFT from the built lattice, with no search for rebuilt forms, so a lower form may exist."}, "known_errors": ["This sort of step missed our check against measurements. Against 6 measured segregation enthalpies on Si(001) and Ge(001), r²SCAN+rVV10 was off by 0.29 eV on average (53% of their mean size), and too low in 4. On the same structures the error was 0.30 eV (53%) in HSE06-D3(BJ), 0.26 eV (47%) in rev-vdW-DF2, 0.28 eV (51%) in RPBE. Of 9 differences over 0.3 eV between those cases, r²SCAN+rVV10 had the right sign in 8, and was off by 0.39 eV (72%) on average. The references are all one laboratory's, from growth that may not have reached equilibrium, and no compound was checked.", "On our structures, mostly of non-metals, VASP's single points repeated 133 of r²SCAN+rVV10's barriers to 0.008 eV on average (1% of their mean size), and 159 reaction energies to 0.012 eV (1%). A finer k-mesh moved such values by under 0.01 eV on average (under 1%), and by 0.17 eV at most.", "Segregation energies can depend more on the k-mesh than that average, where the dopant gives a carrier. A dopant can also give its carrier to the surface's own states, and its energy then needn't have levelled off by the deep reference's layer.", "Energies are electronic ones, extrapolated to no smearing, with no zero-point, thermal or entropy terms and no spin–orbit coupling. They hold for this slab and coverage, and the slab's size wasn't varied for this case."], "doubts": ["Some of these results are doubtful; see the notes after them."], "values": [{"quantity": "segregation energy to the second atomic layer", "definition": "The neutral slab's energy with the Pb atom there, less that with it in the ninth atomic layer, so it's negative where the shallower site is favoured. There is one Pb atom to 236 Å² of the face, so neither state is the dilute bulk's.", "eV": {"r²SCAN+rVV10": -0.49, "HSE06-D3(BJ)": -0.44, "rev-vdW-DF2": -0.53, "RPBE": -0.52, "ωB97M-V": -0.4}, "agreement": "The slab's 4 methods with dispersion agree on the sign, and span 0.13 eV, or 27% of r²SCAN+rVV10's value. RPBE, without dispersion, has the same sign as r²SCAN+rVV10."}, {"quantity": "segregation energy to the third atomic layer (between the dimer rows)", "definition": "As for the value before, at this site.", "eV": {"r²SCAN+rVV10": -0.37, "HSE06-D3(BJ)": -0.36, "rev-vdW-DF2": -0.36, "RPBE": -0.37, "ωB97M-V": -0.38}, "agreement": "The slab's 4 methods with dispersion agree on the sign, and span 0.02 eV, or 5% of r²SCAN+rVV10's value. RPBE, without dispersion, has the same sign as r²SCAN+rVV10."}, {"quantity": "segregation energy to the third atomic layer (under a dimer row)", "definition": "As for the value before, at this site.", "eV": {"r²SCAN+rVV10": 0.16, "HSE06-D3(BJ)": 0.21, "rev-vdW-DF2": 0.14, "RPBE": 0.14, "ωB97M-V": 0.22}, "agreement": "The slab's 4 methods with dispersion agree on the sign, and span 0.08 eV, or 50% of r²SCAN+rVV10's value. RPBE, without dispersion, has the same sign as r²SCAN+rVV10."}, {"quantity": "segregation energy to the fourth atomic layer (between the dimer rows)", "definition": "As for the value before, at this site.", "eV": {"r²SCAN+rVV10": -0.27, "HSE06-D3(BJ)": -0.26, "rev-vdW-DF2": -0.26, "RPBE": -0.27, "ωB97M-V": -0.27}, "agreement": "The slab's 4 methods with dispersion agree on the sign, and span 0.01 eV, or 4% of r²SCAN+rVV10's value. RPBE, without dispersion, has the same sign as r²SCAN+rVV10."}, {"quantity": "segregation energy to the fourth atomic layer (under a dimer row)", "definition": "As for the value before, at this site.", "eV": {"r²SCAN+rVV10": 0.15, "HSE06-D3(BJ)": 0.15, "rev-vdW-DF2": 0.13, "RPBE": 0.14, "ωB97M-V": 0.15}, "agreement": "The slab's 4 methods with dispersion agree on the sign, and span 0.02 eV, or 13% of r²SCAN+rVV10's value. RPBE, without dispersion, has the same sign as r²SCAN+rVV10."}, {"quantity": "segregation energy to the sixth atomic layer", "definition": "As for the value before, at this site.", "eV": {"r²SCAN+rVV10": -0.02, "HSE06-D3(BJ)": -0.02, "rev-vdW-DF2": -0.02, "RPBE": -0.02, "ωB97M-V": -0.02}, "agreement": "The slab's 4 methods with dispersion agree on the sign, and span 0.00 eV."}], "states": {"about": "All of these are r²SCAN+rVV10's, unless a key names another method. An atom's number is its place in the cell, and a bonded neighbour is any atom within about 1.3 times the sum of the covalent radii, which at a saddle can be a mere contact. Bader's charges are left out where their basins were doubtful, and on a slab with covalent bonds between like atoms, where their signs can mislead. Löwdin's are on another scale, and are too positive by the electrons that their orbitals miss, as their mean shows. A slab's gap and edges are those of the whole thin slab at its k-points, surface states and underside included, so they aren't the material's own. Those points omit Γ, so they can overstate even the slab's gap, and serve only to compare states. The dipole is the whole cell's, and is positive where its positive end is on top.", "each": [{"state": "Pb in the second atomic layer", "formula": "PbSi₂₀₇Sb₁₆H₃₂", "forms_relaxed_by_dft": 4, "bonded_neighbours_Å": {"Pb23": "Si39 2.61, Si38 2.62, Sb11 2.84, Sb7 2.84"}, "loewdin_charges_e": {"Pb23": 0.07, "mean of all atoms": 0.04}, "gap_eV": {"r²SCAN+rVV10": 1.32, "HSE06-D3(BJ)": 1.71}, "band_edges_from_the_vacuum_eV": {"r²SCAN+rVV10": {"highest_filled": -5.28, "lowest_empty": -3.97}, "HSE06-D3(BJ)": {"highest_filled": -5.48, "lowest_empty": -3.76}}, "dipole_e_Å": -0.19, "positions_Å": "Sb7 8.32 3.61 25.21; Sb11 8.32 7.92 25.22; Pb23 7.71 5.77 23.46; Si38 5.57 5.77 21.96; Si39 9.70 5.77 21.77"}, {"state": "Pb in the third atomic layer (between the dimer rows)", "formula": "PbSi₂₀₇Sb₁₆H₃₂", "forms_relaxed_by_dft": 2, "bonded_neighbours_Å": {"Pb38": "Si22 2.60, Si23 2.60, Si58 2.62, Si54 2.62"}, "loewdin_charges_e": {"Pb38": 0.09, "mean of all atoms": 0.04}, "gap_eV": {"r²SCAN+rVV10": 1.34, "HSE06-D3(BJ)": 1.75}, "band_edges_from_the_vacuum_eV": {"r²SCAN+rVV10": {"highest_filled": -5.29, "lowest_empty": -3.95}, "HSE06-D3(BJ)": {"highest_filled": -5.49, "lowest_empty": -3.74}}, "dipole_e_Å": -0.18, "positions_Å": "Si22 3.50 5.77 23.48; Si23 8.03 5.77 23.48; Pb38 5.77 5.77 22.19; Si54 5.77 3.71 20.57; Si58 5.76 7.83 20.57"}, {"state": "Pb in the third atomic layer (under a dimer row)", "formula": "PbSi₂₀₇Sb₁₆H₃₂", "forms_relaxed_by_dft": 2, "bonded_neighbours_Å": {"Pb39": "Si59 2.56, Si55 2.56, Si23 2.58, Si24 2.58"}, "loewdin_charges_e": {"Pb39": 0.09, "mean of all atoms": 0.04}, "gap_eV": {"r²SCAN+rVV10": 1.32, "HSE06-D3(BJ)": 1.72}, "band_edges_from_the_vacuum_eV": {"r²SCAN+rVV10": {"highest_filled": -5.28, "lowest_empty": -3.96}, "HSE06-D3(BJ)": {"highest_filled": -5.47, "lowest_empty": -3.76}}, "dipole_e_Å": -0.2, "positions_Å": "Si23 7.64 5.77 23.50; Si24 11.58 5.77 23.50; Pb39 9.61 5.77 21.85; Si55 9.61 3.67 20.36; Si59 9.61 7.86 20.36"}, {"state": "Pb in the fourth atomic layer (between the dimer rows)", "formula": "PbSi₂₀₇Sb₁₆H₃₂", "forms_relaxed_by_dft": 2, "bonded_neighbours_Å": {"Pb58": "Si74 2.60, Si75 2.60, Si38 2.60, Si42 2.60"}, "loewdin_charges_e": {"Pb58": 0.09, "mean of all atoms": 0.04}, "gap_eV": {"r²SCAN+rVV10": 1.34, "HSE06-D3(BJ)": 1.74}, "band_edges_from_the_vacuum_eV": {"r²SCAN+rVV10": {"highest_filled": -5.3, "lowest_empty": -3.96}, "HSE06-D3(BJ)": {"highest_filled": -5.5, "lowest_empty": -3.75}}, "dipole_e_Å": -0.2, "positions_Å": "Si38 5.77 5.57 22.23; Si42 5.77 9.80 22.23; Pb58 5.76 7.69 20.71; Si74 3.73 7.69 19.09; Si75 7.80 7.69 19.10"}, {"state": "Pb in the fourth atomic layer (under a dimer row)", "formula": "PbSi₂₀₇Sb₁₆H₃₂", "forms_relaxed_by_dft": 2, "bonded_neighbours_Å": {"Pb59": "Si39 2.56, Si43 2.56, Si76 2.56, Si75 2.56"}, "loewdin_charges_e": {"Pb59": 0.07, "mean of all atoms": 0.04}, "gap_eV": {"r²SCAN+rVV10": 1.32, "HSE06-D3(BJ)": 1.72}, "band_edges_from_the_vacuum_eV": {"r²SCAN+rVV10": {"highest_filled": -5.29, "lowest_empty": -3.96}, "HSE06-D3(BJ)": {"highest_filled": -5.48, "lowest_empty": -3.76}}, "dipole_e_Å": -0.2, "positions_Å": "Si39 9.61 5.58 21.95; Si43 9.61 9.79 21.95; Pb59 9.61 7.69 20.50; Si75 7.46 7.69 19.10; Si76 11.76 7.69 19.10"}, {"state": "Pb in the sixth atomic layer", "formula": "PbSi₂₀₇Sb₁₆H₃₂", "forms_relaxed_by_dft": 2, "bonded_neighbours_Å": {"Pb87": "Si102 2.57, Si71 2.57, Si75 2.57, Si103 2.58"}, "loewdin_charges_e": {"Pb87": 0.08, "mean of all atoms": 0.04}, "gap_eV": {"r²SCAN+rVV10": 1.32, "HSE06-D3(BJ)": 1.73}, "band_edges_from_the_vacuum_eV": {"r²SCAN+rVV10": {"highest_filled": -5.29, "lowest_empty": -3.97}, "HSE06-D3(BJ)": {"highest_filled": -5.49, "lowest_empty": -3.76}}, "dipole_e_Å": -0.2, "positions_Å": "Si71 7.64 3.67 19.35; Si75 7.64 7.86 19.35; Pb87 7.65 5.77 17.86; Si102 5.59 5.77 16.33; Si103 9.78 5.77 16.40"}, {"state": "Pb in the ninth atomic layer", "formula": "PbSi₂₀₇Sb₁₆H₃₂", "forms_relaxed_by_dft": 2, "bonded_neighbours_Å": {"Pb139": "Si122 2.57, Si151 2.57, Si155 2.57, Si123 2.57"}, "loewdin_charges_e": {"Pb139": 0.08, "mean of all atoms": 0.04}, "gap_eV": {"r²SCAN+rVV10": 1.32, "HSE06-D3(BJ)": 1.72}, "band_edges_from_the_vacuum_eV": {"r²SCAN+rVV10": {"highest_filled": -5.29, "lowest_empty": -3.97}, "HSE06-D3(BJ)": {"highest_filled": -5.49, "lowest_empty": -3.76}}, "dipole_e_Å": -0.2, "positions_Å": "Si122 5.59 7.69 15.25; Si123 9.79 7.69 15.30; Pb139 7.70 7.69 13.79; Si151 7.69 5.60 12.30; Si155 7.69 9.78 12.30"}]}, "notes_on_the_results": {"doubts": ["As DFT relaxed the state “Pb in the third atomic layer (under a dimer row)”, Sb8–Pb39 and Sb11–Pb39 parted."]}, "run_times": ["r²SCAN+rVV10 relaxation in our DFT code, with the learned potential PET-MAD choosing the steps, 16 runs (256 atoms): 284 to 2,214 s each on 16 vCPUs (AMD EPYC, Intel Xeon).", "r²SCAN+rVV10 single point in our DFT code, with a search for lower electronic states, 16 runs (256 atoms): 244 to 1,069 s each on 16 vCPUs (AMD EPYC, Intel Xeon, Intel Xeon 6975P-C).", "rev-vdW-DF2 single point in our DFT code, with a search for lower electronic states, 7 runs (256 atoms): 170 to 436 s each on 16 vCPUs (AMD EPYC, Intel Xeon).", "RPBE single point in our DFT code, with a search for lower electronic states, 7 runs (256 atoms): 131 to 345 s each on 16 vCPUs (AMD EPYC, Intel Xeon).", "a run of our DFT code that needed more memory, 14 runs (256 atoms): 399 to 2,640 s each on 16 vCPUs (AMD EPYC, Intel Xeon).", "HSE06-D3(BJ) single point in our DFT code, with a search for lower electronic states, 7 runs (256 atoms): 38 to 45 s each on one H100.", "ωB97M-V single point in our DFT code, with a search for lower electronic states, 7 runs (256 atoms): 167 to 184 s each on one H100."]}